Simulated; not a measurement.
{"step": "SiHI3* → SiI3* + H*", "face": "ScSi(010)", "about": "Part of a network of reactions for the thermal atomic layer deposition of ScSi on itself. The slab was cut from the crystal at rev-vdW-DF2's lattice (a = 3.975, b = 9.870, c = 3.658 Å), and is 7.6 Å thick, with its lowest 50% of atoms held and Sc and Si outermost. In rev-vdW-DF2 it had the lowest surface energy of 26 endings of 9 low-index faces that aren't polar, each in its smallest cell, at chemical potentials midway between those of the film's equilibria with its two neighbouring solids. In rev-vdW-DF2's tests of this slab with Cl, CO and an adatom, a finer k-mesh than the energies' moved an energy of adsorption by up to 0.01 eV (0.6%), a wider cell (where the site was the same) by 0.007 eV (0.3%), and more held layers by 0.02 eV (1.1%), where the percentages are of those energies' mean size. Its low work function can bring the program's warning of density in the vacuum, but 7.5 Å more vacuum moved the energies of HN(CH₃)₂, CH₃ and Br by at most 0.001 eV (0.1% of their binding).", "method": "Plane-wave PAW DFT in our DFT code. rev-vdW-DF2 made the structures and vibrations, from starts that learned potentials proposed, and r²SCAN+rVV10, optB88-vdW and RPBE are single points on those structures. optB88-vdW is close kin to rev-vdW-DF2, so their agreement shows little, and RPBE has no dispersion, so it binds large fragments too weakly. A star marks what is adsorbed. Each fragment is alone in its cell on a clean face, where a film that grows is crowded and rough. Energies are electronic, with no zero-point energy unless they say so. The slab is Sc32Si32, with its lowest 32 atoms held, in a cell of 1.16 nm² by 25 Å, with a dipole correction. Its k-mesh is 2×2 shifted for structures and 3×3 for energies, which are extrapolated from a Gaussian smearing of 0.2 eV. Each energy had a search for lower electronic states. rev-vdW-DF2's also tested for a magnet, and the other methods have spin only where it found one. Wavenumbers are with the slab held still, so by the reduced mass the stretch of a bond to one of its atoms is too low, by up to about half where that atom is much the lighter. Reactants and products are each at their lowest found, and apart, from runs that aren't among those timed here. For a metal complex that any cycle doses, a whole silane, H2, O2, O3 and N2O, that is only among the forms in which it lands from the gas. Free molecules and solids were relaxed in rev-vdW-DF2 too, in cells and meshes of their own, and each method has one cutoff for them and the slab. Atoms count as bonded within 1.22 times the sum of their covalent radii plus 0.1 Å, and hollows of different stacking aren't told apart.", "search": "The learned potential PET-MAD began 36 scans and 80 guesses with the bonds half made, and refined the lowest. DFT tried 1 of the lowest paths, and a lower one may exist. Moves between sites and conformers are taken to be faster than the step. One calculator jumped between all these structures, which is the likely cause of any warning on its trajectory's energy.", "known_errors": ["Against 15 barriers of small molecules on Ru, Rh, Ir and NiAl, derived from measurements (three are those of functionals that match molecular beams, one of them RPBE), the mean absolute error was 0.41 eV (46% of the mean size) in rev-vdW-DF2, 0.50 (55%) in r²SCAN+rVV10, 0.35 (39%) in optB88-vdW and 0.16 (18%) in RPBE. On average rev-vdW-DF2 put the 7 from the gas 0.56 eV (77%) too low, the 5 splittings on the surface 0.29 eV (31%) too low and the 3 recombinations 0.28 eV (22%) too high. In rev-vdW-DF2, 29 differences between them of over 0.2 eV (0.87 on average) were 58% off, and 86% had the right sign. So rev-vdW-DF2 missed our pass mark (0.2 eV and 25%, with differences under 50% off and 85% right in sign). RPBE met it. Trends between faces are barely tested. No measured case had a halogen, a precursor or a large ligand, or was on Mo or a silicide.", "A random 162 steps were searched again on PET-MAD alone, about three times as hard and from another seed. In rev-vdW-DF2 its top was over 0.1 eV lower (about 14% of a typical barrier) in 24, and that much higher in 11. Only 10 of the lower ones were converged saddles that lead to the products, and those were at most 0.5 eV lower.", "As a test of the program alone, VASP made r²SCAN+rVV10 single points on the same structures for 1099 steps of smaller fragments without spin. Its barriers differed from our DFT code's by a mean 0.004 eV (0.6% of their mean size), and by at most 0.03."], "outcome": "On the lowest proposed path DFT couldn't converge this step's saddle, so the barrier is only an estimate, which may be too high or too low. The top is no stationary point: DFT relaxed it with its reacting coordinates held where PET-MAD's path was highest, and with springs on any other bond within the adsorbate that was about to part. Its distances from the slab were held too, as a first relaxation slid away from that point or was otherwise unsound. ", "in_rev-vdW-DF2": {"apart": {"H*": "H to 2 Sc", "SiI3*": "I to 2 Sc; Si to 1 Sc; I to 1 Sc"}, "at_the_top": {"bonds_to_the_slab_Å": {"I1–Sc(s)": [2.97, 3.04], "Si2–Sc(s)": [2.71], "I4–Sc(s)": [2.88], "I5–Sc(s)": [3.05, 3.1]}, "own_bonds_Å": {"I1–Si2": 3.0, "Si2–I4": 2.68, "Si2–I5": 2.94}, "bader_charge_e": -1.61, "bader_charges_e": {"I1": -0.58, "Si2": 0.2, "H3": -0.19, "I4": -0.47, "I5": -0.57}, "work_function_eV": {"clean": 2.93, "with_it": 4.53}, "d_band_centre_of_the_bonded_atoms_when_clean_eV": 1.38, "moment_of_the_cell_μB": 0.42, "largest_move_of_a_slab_atom_Å": 0.18, "wavenumbers_cm-1": "547i 31i 26 39 47 49 59 76 85 89 99 141 211 243 256", "structure_Å": "I1 0.00 0.00 2.57; Si2 -2.81 -1.02 2.28; H3 -2.06 -1.97 5.20; I4 -4.00 1.27 2.99; I5 -5.20 -2.70 2.57; Sc(s) -1.20 -1.35 0.13; Sc(s) 1.17 1.21 0.13; Sc(s) -4.15 1.28 0.11; Sc(s) -6.58 -1.50 0.14; Sc(s) -3.79 -4.04 0.15"}}, "notes": ["SiHI3* has no energy, as it relaxed to SiHI* + 2 I*."], "doubts": ["Some of these results are doubtful; see the notes after them."], "notes_on_the_results": {"doubts": ["On PET-MAD the molecule broke as it landed in 110 of 112 tries, so it probably also has a faster way to split than this one."]}, "run_times": ["a search for a fragment's poses with the learned potential PET-MAD (69 atoms): 804 s on 16 vCPUs (Intel Xeon).", "a search for a step's saddles with the learned potential PET-MAD (69 atoms): 854 s on 16 vCPUs (Intel Xeon).", "rev-vdW-DF2 search for a saddle and its ends in our DFT code, with the learned potential PET-MAD choosing the steps, 2 runs (69 atoms): 202 to 1,011 s each on 16 vCPUs (AMD EPYC, Intel Xeon).", "rev-vdW-DF2 relaxation of a slab in our DFT code (64 atoms): 66 s on 16 vCPUs (Intel Xeon).", "rev-vdW-DF2 single point on a slab in our DFT code, with a search for lower electronic states, 4 runs (64 to 69 atoms): 26 to 331 s each on 16 vCPUs (AMD EPYC, Intel Xeon).", "r²SCAN+rVV10 single point on a slab in our DFT code, with a search for lower electronic states, 3 runs (64 to 69 atoms): 99 to 1,096 s each on 16 vCPUs (AMD EPYC, Intel Xeon).", "optB88-vdW single point on a slab in our DFT code, with a search for lower electronic states, 3 runs (64 to 69 atoms): 34 to 266 s each on 16 vCPUs (AMD EPYC).", "RPBE single point on a slab in our DFT code, with a search for lower electronic states, 3 runs (64 to 69 atoms): 48 to 526 s each on 16 vCPUs (Intel Xeon).", "rev-vdW-DF2 force constants of an adsorbate by finite differences in our DFT code, 2 runs (69 atoms): 279 to 818 s each on 16 vCPUs (AMD EPYC, Intel Xeon).", "rev-vdW-DF2 relaxation of a held top in our DFT code, with the learned potential PET-MAD choosing the steps (69 atoms): 134 s on 16 vCPUs (Intel Xeon)."]}